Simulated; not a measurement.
{"step": "AlH(CH3)2* → Al(CH3)2* + H*", "covered_by": "Cl*, 10 in the cell, or 8.6 a nm²", "face": "Al₃Sc(111)", "about": "Part of a network of reactions for the thermal atomic layer deposition of Al3Sc on itself. The slab was cut from the crystal at rev-vdW-DF2's lattice (a = 4.094 Å), and is 7.3 Å thick, with its lowest 50% of atoms held and Al and Sc outermost. In rev-vdW-DF2 it had the lowest surface energy of 9 endings of 5 low-index faces that aren't polar, each in its smallest cell, at chemical potentials midway between those of the film's equilibria with its two neighbouring solids. In rev-vdW-DF2's tests of this slab with Cl, CO and an adatom, a finer k-mesh than the energies' moved an energy of adsorption by up to 0.03 eV (2.3%), a wider cell (where the site was the same) by 0.04 eV (2.8%), and more held layers by 0.11 eV (7.6%), where the percentages are of those energies' mean size.", "method": "Plane-wave PAW DFT in our DFT code. rev-vdW-DF2 made the structures and vibrations, from starts that learned potentials proposed, and r²SCAN+rVV10, optB88-vdW and RPBE are single points on those structures. optB88-vdW is close kin to rev-vdW-DF2, so their agreement shows little. RPBE has no dispersion, so it binds large fragments too weakly, to the slab and to each other. A star marks what is adsorbed. Energies are electronic, with no zero-point energy unless they say so. PET-MAD ran with D3 dispersion. The slab is Al48Sc16, with its lowest 32 atoms held, in a cell of 1.16 nm² by 27.5 Å, with a dipole correction. Its k-mesh is 2×2 shifted for structures and 3×3 shifted for energies, which are extrapolated from a Gaussian smearing of 0.2 eV. Each energy had a search for lower electronic states. rev-vdW-DF2's also tested for a magnet, and the other methods have spin only where it found one. In a bond or a structure the slab's atoms are marked (s) and the layer's (l), and z is from the slab's highest atom under the layer alone. Atoms count as bonded within 1.22 times the sum of their covalent radii plus 0.1 Å, and hollows of different stacking aren't told apart. Wavenumbers are with the slab held still, so by the reduced mass the stretch of a bond to one of its atoms is too low, by up to about half where that atom is much the lighter. The layer is held still too, so the stretch of a heavy atom's bond to one of its light atoms can be several times too low. The layer's copies are spectators, and whatever the equation names is added to them. Every structure has that same count, which stay whole on the slab but are arranged anew, and its energy is taken against the layer alone, as its own search arranged it, which needn't be the lowest way. What is added can squeeze the spectators into the rest of a small cell, which can cost more than on a wide face at this coverage. Only a metal atom that is added, bare or in a complex, may bond to spectators, and not if one of its ligands is their like. Any other bond to one counts as another species, and so as another step. Whether such a layer would form, or last at a process's temperature, isn't tested here. Each reactant and product is at its lowest found, in a cell of its own with the whole layer. But AlH(CH3)2* was sought by landing the free molecule, so a lower form may lie behind a barrier. A path may pass through such a form, and the values still count from the given one.", "the_layer_alone_in_rev-vdW-DF2": {"copies_by_their_bonds": {"Cl to 1 Al and 1 Sc": 10}}, "search": "The learned potential PET-MAD began 18 scans and 40 guesses with the bonds half made, tried tops in 64 further arrangements of the spectators, and refined the lowest. A further search put DFT's top on the clean face among the spectators. DFT tried only the lowest few paths, and a lower one may exist. Moves between sites, of the spectators too, are taken to be faster than the step.", "known_errors": ["Against 15 barriers of small molecules on Ru, Rh, Ir and NiAl, derived from measurements (three are those of functionals that match molecular beams, one of them RPBE), the mean absolute error was 0.41 eV (46% of the mean size) in rev-vdW-DF2, 0.50 (55%) in r²SCAN+rVV10, 0.35 (39%) in optB88-vdW and 0.16 (18%) in RPBE. On average rev-vdW-DF2 put the 7 from the gas 0.56 eV (77%) too low, the 5 splittings on the surface 0.29 eV (31%) too low and the 3 recombinations 0.28 eV (22%) too high. In rev-vdW-DF2, 29 differences between them of over 0.2 eV (0.87 on average) were 58% off, and 86% had the right sign. So rev-vdW-DF2 missed our pass mark (0.2 eV and 25%, with differences under 50% off and 85% right in sign). RPBE met it. Trends between faces are barely tested. No measured case had a halogen, a precursor or a large ligand, or was on Mo or a silicide.", "In all 26 whole reactions that were checked against tabulated enthalpies (of metal halides, carbonyls and RuO₄), all four methods put the way from the gaseous precursor to the film too far uphill, by a mean 1.6 to 1.9 eV a molecule (47% to 57% of the mean size). Their spread doesn't show this error, and how it's shared among the steps is unknown.", "That check is of clean faces. Among spectators only two values were checked, water's binding among O on Ru and CO's barrier to burning among O on Rh (with 0.44 of a layer, against the measured 0.5), and the mean absolute error was 0.18 eV (20% of the mean size) in rev-vdW-DF2, 0.33 (37%) in r²SCAN+rVV10, 0.18 (21%) in optB88-vdW and 0.27 (30%) in RPBE. These are too few for a pass.", "A lower arrangement may exist. A fragment that is no step's reactant has seldom had such a start.", "Of 161 random states and tops on covered faces, a search twice as long from another seed found one lower by over 0.1 eV for 29 (18%), by 1.12 eV at most, and only a higher one for 25. It found one for 1 of the 2 that had none.", "In 14 random cases with no spin in the narrower cells, VASP's r²SCAN+rVV10 gave the saddles' heights over their two ends within 0.008 eV of this program's on average (1.0% of their mean size), and 0.04 eV at worst."], "outcome": "The top is a saddle that was converged on DFT's forces, with a negative curvature along its mode. DFT relaxations from its two sides gave the structures before and after it. Those could stop at 0.05 eV/Å, so either may be a shelf and no true minimum.", "top_above_the_reactants_eV": {"covered": {"rev-vdW-DF2": 0.05, "r²SCAN+rVV10": 0.05, "optB88-vdW": 0.06, "RPBE": -0.01, "range": "0.07 eV, of values near zero (0.01 eV without RPBE)"}, "clean": {"rev-vdW-DF2": 0.0, "r²SCAN+rVV10": 0.0, "optB88-vdW": 0.01, "RPBE": 0.0}}, "top_above_the_free_molecule_eV": {"covered": {"rev-vdW-DF2": -1.24, "r²SCAN+rVV10": -1.37, "optB88-vdW": -1.31, "RPBE": -0.23, "range": "1.14 eV, 110% of their mean size (0.13 eV without RPBE)", "signs": "agree"}, "clean": {"rev-vdW-DF2": -1.62, "r²SCAN+rVV10": -1.81, "optB88-vdW": -1.59, "RPBE": -0.89}}, "top_above_the_products_eV": {"covered": {"rev-vdW-DF2": 0.37, "r²SCAN+rVV10": 0.38, "optB88-vdW": 0.42, "RPBE": 0.73, "range": "0.36 eV, 76% of their mean size (0.05 eV without RPBE)"}, "clean": {"rev-vdW-DF2": 0.3, "r²SCAN+rVV10": 0.33, "optB88-vdW": 0.31, "RPBE": 0.31}}, "reaction_energy_eV": {"covered": {"rev-vdW-DF2": -0.32, "r²SCAN+rVV10": -0.32, "optB88-vdW": -0.36, "RPBE": -0.74, "range": "0.42 eV, 97% of their mean size (0.04 eV without RPBE)", "signs": "agree"}, "clean": {"rev-vdW-DF2": -0.3, "r²SCAN+rVV10": -0.33, "optB88-vdW": -0.31, "RPBE": -0.32}}, "rise_of_the_top_from_the_clean_face_eV": {"rev-vdW-DF2": 0.39, "r²SCAN+rVV10": 0.44, "optB88-vdW": 0.27, "RPBE": 0.67, "range": "0.40 eV, 90% of their mean size (0.17 eV without RPBE)", "signs": "agree"}, "rates": {"about": "By transition-state theory, at kT/h over the highest in free energy of the top and the two sides, with no tunnelling, diffusion or count of equivalent paths. Where two fragments meet, a constant is per site, and is to be multiplied by both coverages. The adsorbate's atoms vibrate harmonically on a rigid slab, with imaginary modes and those under 50 cm⁻¹ raised to that, which understates the entropy of what is loosely bound. They leave out the layer's own vibrations and the entropy of its arrangements.", "°C": [200, 300, 400], "forward": {"rev-vdW-DF2_zero_point_change_to_the_top_eV": -0.03, "rev-vdW-DF2_prefactor_over_the_top_at_300_°C_per_s": "2.8e+12", "log10_rate_constant_per_s": {"rev-vdW-DF2": [12.2, 12.3, 12.3], "r²SCAN+rVV10": [12.2, 12.2, 12.3], "optB88-vdW": [12.1, 12.2, 12.2], "RPBE": [12.8, 12.8, 12.7], "range": [0.7, 0.6, 0.5], "range_without_RPBE": [0.1, 0.1, 0.1]}}, "backward": {"rev-vdW-DF2_zero_point_change_to_the_top_eV": -0.04, "rev-vdW-DF2_prefactor_over_the_top_at_300_°C_per_s": "2.1e+12", "log10_rate_constant_per_s": {"rev-vdW-DF2": [8.8, 9.4, 9.9], "r²SCAN+rVV10": [8.7, 9.4, 9.8], "optB88-vdW": [8.3, 9.0, 9.5], "RPBE": [4.9, 6.2, 7.2], "range": [3.9, 3.2, 2.7], "range_without_RPBE": [0.5, 0.4, 0.4]}}, "from_the_gas": {"about": "Of an ideal gas that is trapped at every collision, and then either leaves or takes this step, on 15 sites a nm². It assumes a free way to where the path begins, which may be a ready hole in the layer, so the real chance may be orders of magnitude lower.", "collisions_per_site_and_s_at_10_Pa": [11000.0, 9600.0, 8900.0], "log10_chance_per_collision_if_the_way_in_is_free": {"rev-vdW-DF2": [0.0, 0.0, 0.0], "r²SCAN+rVV10": [0.0, 0.0, 0.0], "optB88-vdW": [0.0, 0.0, 0.0], "RPBE": [-3.6, -3.9, -4.0], "range": [3.6, 3.9, 4.0], "range_without_RPBE": [0.0, 0.0, 0.0]}}}, "in_rev-vdW-DF2": {"apart": {"AlH(CH3)2*": "Al to 1 Sc; H to 1 Al and 1 Sc; Al to a spectator's Cl", "Al(CH3)2*": "it lies clear of the slab; Al to a spectator's Cl (×2)", "H*": "H to 1 Al and 1 Sc"}, "along_the_path": {"before": {"eV_against_the_top_on_the_structures_mesh": -0.04, "parting_Al1–H10_Å": 1.84, "bonded": "Al to 1 Sc; H to 1 Al and 1 Sc; Al to a spectator's Cl"}, "top": {"eV_against_the_top_on_the_structures_mesh": 0.0, "parting_Al1–H10_Å": 2.26, "bonded": "H to 1 Al and 1 Sc; Al to a spectator's Cl"}, "after": {"eV_against_the_top_on_the_structures_mesh": -0.28, "parting_Al1–H10_Å": 3.28, "bonded": "H to 2 Al and 1 Sc; Al to a spectator's Cl (×2)"}}, "at_the_top": {"bonds_to_the_slab_Å": {"H10–Al(s)": [1.99], "H10–Sc(s)": [2.02]}, "own_bonds_Å": {"Al1–C2": 1.95, "Al1–C6": 1.95}, "bader_charge_e": 0.01, "bader_charges_e": {"Al1": 2.22, "C2": -0.73, "C6": -0.73}, "work_function_eV": {"the_layer_alone": 5.17, "with_it": 4.9}, "wavenumbers_cm-1": "22 61 112 126 135 139 145 163 255 433 558 577 635 672 705 708 776 1129 1179 1184 1387 1393 1394 1403 2925 2931 3009 3010 3042 3047", "to_the_nearest_spectators_Å": ["Al1–Cl(l) 2.25", "H8–Cl(l) 2.75", "H4–Cl(l) 2.84"], "structure_Å": "Al1 0.00 0.00 3.08; C2 -1.75 0.49 3.79; H3 -2.32 -0.38 4.15; H4 -2.37 1.05 3.09; H5 -1.55 1.15 4.65; C6 1.39 -1.05 3.93; H7 1.66 -0.52 4.86; H8 2.31 -1.15 3.34; H9 1.05 -2.06 4.21; H10 0.49 -0.58 0.95; Sc(s) 0.42 1.11 -0.17; Al(s) 1.85 -1.27 -0.32; Cl(l) 0.87 1.92 2.30; Cl(l) 4.27 -2.27 1.77; Cl(l) -4.28 2.67 1.74"}}, "notes": ["AlH(CH3)2* is bound differently on the clean face (Al to 2 Al and 1 Sc; C to 1 Sc; H to 1 Al and 1 Sc), so the two faces' values are of unlike states.", "Al(CH3)2* is bound differently on the clean face (Al to 2 Al and 1 Sc; C to 1 Sc), so the two faces' values are of unlike states.", "The two faces' tops are bound in unlike ways, so their difference includes a change of path."], "doubts": ["The barrier to getting through the layer from the gas has no estimate here, and may be what limits this step.", "Some of these results are doubtful; see the notes after them."], "notes_on_the_results": {"doubts": ["In rev-vdW-DF2 1 of 6 starts of AlH(CH3)2* on the clean face didn't stay as they were. The lowest of those became Al(CH3)2* + H*, 0.02 eV below the given state, which may be short-lived.", "On a rigid slab the saddle has no imaginary mode, so its lowest one is left out of the rates."]}, "run_times": ["a search for a fragment's layers with the learned potential PET-MAD (80 atoms): 886 s on 16 vCPUs (AMD EPYC).", "anneals by molecular dynamics, and relaxations with a learned potential, and not DFT (74 atoms): 28 s on one shared H100.", "relaxations with a learned potential, and not DFT (74 atoms): 1 s on one shared H100.", "rev-vdW-DF2 relaxation of a slab in our DFT code, 5 runs (74 atoms): 23 to 68 s each on 16 vCPUs (AMD EPYC).", "rev-vdW-DF2 single point on a slab in our DFT code, with a search for lower electronic states, 4 runs (74 to 84 atoms): 20 to 244 s each on 16 vCPUs (AMD EPYC).", "a search for a fragment's poses with the learned potential PET-MAD (74 atoms): 1,032 s on 16 vCPUs (AMD EPYC).", "a search for a step's saddles with the learned potential PET-MAD, 3 runs (74 to 84 atoms): 509 to 1,863 s each on 16 vCPUs (Intel Xeon).", "a search for a fragment's poses among spectators with the learned potential PET-MAD (84 atoms): 531 s on 16 vCPUs (AMD EPYC).", "rev-vdW-DF2 search for a saddle and its ends in our DFT code, with the learned potential PET-MAD choosing the steps, 2 runs (84 atoms): 224 to 796 s each on 16 vCPUs (AMD EPYC, Intel Xeon).", "r²SCAN+rVV10 single point on a slab in our DFT code, with a search for lower electronic states, 2 runs (74 to 84 atoms): 126 to 246 s each on 16 vCPUs (Intel Xeon).", "optB88-vdW single point on a slab in our DFT code, with a search for lower electronic states, 2 runs (74 to 84 atoms): 42 to 43 s each on 16 vCPUs (AMD EPYC).", "RPBE single point on a slab in our DFT code, with a search for lower electronic states, 2 runs (74 to 84 atoms): 27 to 114 s each on 16 vCPUs (Intel Xeon).", "rev-vdW-DF2 force constants of an adsorbate by finite differences in our DFT code, 2 runs (84 atoms): 283 to 606 s each on 16 vCPUs (AMD EPYC, Intel Xeon)."]}